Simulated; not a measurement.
{"formula": "Ba2Pt2GaSn3", "space_group": "Cm", "property": "optical response and colour of a metal", "method": {"name": "r²SCAN", "program": "dft", "known_error": "In our tests on 21 metals, its reflectance near 633 nm missed the measured one by 4 percentage points in the median, but by 19 to 28 in copper, TiN and AuAl₂, and in an earlier test by 38 in VN."}, "notes": ["The spectrum is that of independent particles, without local fields or spin–orbit coupling. The free electrons' damping isn't calculated, but taken as 0.1 eV. The transitions between bands are smeared by 0.1 eV, and their lifetimes, which would smooth peaks and dips, are left out.", "A reflectance is a flat surface's at normal incidence, and the colour is that of its mirror reflection in daylight. They and ε are means over polarisations. The film is free-standing and has that mean ε, and the sunlight is AM1.5G. The sphere is far smaller than the wavelength, and a value for a range is a mean over photon energy.", "The lowest plasmon is taken as the first energy at which ε₁ rises through zero with an ε₂ under 2, or under 5 if that zero is sharp. The strongest peak of energy loss can lie far higher. Over 8 eV ε₁ often grazes zero, so the plasmon can be many eV wide, and another zero could have counted. Its energy hasn't been tested against measurement."], "values": {"unscreened_plasma_energy_of_free_electrons_eV": 3.66, "least_unscreened_plasma_energy_over_polarisations_eV": 2.88, "polarisation_of_plasmon_and_onset": "in the direction in which the crystal conducts best", "lowest_plasmon_eV": 11.49, "interband_onset_eV": null, "reflectance_percent": {"450 nm": 42, "550 nm": 43, "633 nm": 46, "650 nm": 46}, "permittivity_at_633_nm": {"ε1": 1.3, "ε2": 14}, "interband_ε2": {"0.5 eV": 53, "0.75 eV": 36, "1 eV": 21, "1.25 eV": 16, "1.5 eV": 14, "2 eV": 13, "3 eV": 11, "5 eV": 6.5}, "colour_CIELAB": {"L*": 72, "a*": 1, "b*": 1, "C*": 2}, "sunlight_absorbed_by_an_opaque_piece_percent": 49, "daylight_through_a_10_nm_film_percent": 34, "width_of_hyperbolic_range_eV": 0.0, "absorption_of_a_small_sphere_in_water_um2_per_um3": {"400 to 700 nm": 18, "700 to 1350 nm": 8.2}, "mean_interband_ε2_from_800_to_2500_nm": 25}, "structure": {"cell": {"a": 12.766, "b": 4.385, "c": 7.606, "beta": 90.57}, "sites": [["Ba", "2a", 0, 0, 0], ["Ba", "2a", 0.1088, 0, 0.511], ["Pt", "2a", 0.2662, 0, 0.9826], ["Pt", "2a", 0.8291, 0, 0.4973], ["Ga", "2a", 0.7343, 0, 0.8005], ["Sn", "2a", 0.3811, 0, 0.2949], ["Sn", "2a", 0.3907, 0, 0.6939], ["Sn", "2a", 0.7105, 0, 0.1846]], "relaxed_in": "r²SCAN", "starting_structure": "a calculated one from the Open Quantum Materials Database"}, "ground_state": {"method": "r²SCAN", "program": "dft", "energy_above_hull_meV_per_atom": 17, "magnetic_order": "none"}, "notes_on_the_results": {"notes": ["The free electrons' plasma energy is 3.66 eV (4.0 along c, 4.0 along b and 2.9 along a). The plasmon is given for light polarised in the direction in which the crystal conducts best. That polarisation's ε₁ first rises through zero at 1.58 eV, but with an ε₂ of 14 that is too damped to count as a plasmon. The lowest zero that is sharp, or has little loss, is the plasmon at 11.49 eV.", "For light polarised in the direction in which the crystal conducts best, the ε₂ of the transitions between bands is already over 1 at 0.3 eV, the lowest energy that is looked at, so no onset is given. A clear window, in which it stays under 1 just above the plasmon, is looked for only where the plasmon lies under 5 eV.", "At 633 nm, depending on the polarisation, the reflectance runs from 43 to 48%, a contrast of 5 points.", "The absorption of a small sphere of it in water has no strong, clear peak between 0.5 and 5 eV, but rises to 73 μm² per μm³ by 5 eV. The sphere's plasmon needs ε₁ near −3.5 and a small ε₂.", "From 3.18 eV to 5.25 eV, ε₁ is negative for one polarisation and positive for another, and that is the widest of several such stretches. But to count as hyperbolic it has to be larger in size than ε₂ in both, and no such range is 0.05 eV wide. Within that stretch it comes nearest at 4.88 eV, where ε is −2.8 + 5.8i along c and 2.7 + 6.6i along a."]}, "run_times": {"this_property": ["r²SCAN single point with independent-particle optics (8 atoms, 288 k-points, 144-point k-mesh for the optics, 136 bands, k·p interpolation between the k-points): 2.7 min on 4 vCPUs (AMD EPYC)."]}}